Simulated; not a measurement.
{"formula": "Ba3Ti20O40", "space_group": "C2/m", "property": "electric field gradients and quadrupole couplings", "method": {"name": "r²SCAN+U (U = 1.4 eV on Ti)", "program": "dft", "known_error": "In our tests on 74 crystals, none a known magnet or with a U, 83 quadrupole couplings lay typically 10% from the measured ones, but small ones can be far off, and in four salts with nearly degenerate d orbitals Fe's Mössbauer splittings were mostly 1.6 to 3 times too large."}, "notes": ["The gradients are for atoms at rest. Vzz is the tensor's principal value of largest size. A coupling is the size of eQVzz/h, for the isotope's tabulated quadrupole moment Q (Stone, IAEA, INDC(NDS)-0833, 2021). A site's number counts its element's sites in the structure's order.", "The gradients are those of the magnetic state, whose order, uneven filling of the orbitals or slight distortion can give a site a gradient or an asymmetry that the structure's symmetry forbids. Where it makes a site's atoms differ, the largest is given. An NQR line leaves out the hyperfine field of that order, which would split it.", "The remaining notes are on the crystal's structure and ground state.", "r²SCAN+U can choose the wrong magnetic order, or give one to a crystal that really has none.", "A U can give moments to a compound with one d electron that really has none, as it does the metal SrVO₃, and VO₂, whose ions really pair."], "caution": "Some of these results are doubtful; see the notes after them.", "structure": {"cell": {"a": 14.188, "b": 14.857, "c": 9.963, "beta": 133.18}, "sites": [["Ba", "2a", 0, 0, 0], ["Ba", "4g", 0, 0.3632, 0], ["Ti", "4i", 0.1529, 0, 0.4926], ["Ti", "4i", 0.3449, 0, 0.1854], ["Ti", "8j", 0.139, 0.2027, 0.4613], ["Ti", "8j", 0.1444, 0.4036, 0.4761], ["Ti", "8j", 0.1618, 0.0963, 0.816], ["Ti", "8j", 0.1732, 0.3014, 0.8198], ["O", "4i", 0.0332, 0, 0.7202], ["O", "4i", 0.3004, 0, 0.9467], ["O", "4i", 0.347, 0, 0.3825], ["O", "4i", 0.3434, 0, 0.6556], ["O", "8j", 0.0383, 0.3921, 0.7251], ["O", "8j", 0.0412, 0.2012, 0.7169], ["O", "8j", 0.1533, 0.2981, 0.6112], ["O", "8j", 0.1539, 0.1007, 0.6132], ["O", "8j", 0.1607, 0.2975, 0.3559], ["O", "8j", 0.1625, 0.098, 0.363], ["O", "8j", 0.2078, 0.2995, 0.057], ["O", "8j", 0.204, 0.101, 0.0527]], "relaxed_in": "r²SCAN+U (U = 1.4 eV on Ti)", "starting_structure": "a calculated one from the Materials Project"}, "values": {"sites": {"Ba1": {"Vzz_1e21_V_per_m2": 7.83, "asymmetry": 0.39, "isotope": "137Ba", "quadrupole_coupling_size_MHz": 44.7, "highest_NQR_line_MHz": 22.9}, "Ba2": {"Vzz_1e21_V_per_m2": 15.7, "asymmetry": 0.08, "isotope": "137Ba", "quadrupole_coupling_size_MHz": 89.7, "highest_NQR_line_MHz": 44.9}, "Ti1": {"Vzz_1e21_V_per_m2": -2.04, "asymmetry": 0.91, "Vzz_axis": "along b", "isotope": "49Ti", "quadrupole_coupling_size_MHz": 12.2, "highest_NQR_line_MHz": 2.37}, "Ti2": {"Vzz_1e21_V_per_m2": 2.98, "asymmetry": 0.1, "Vzz_axis": "towards a neighbouring O", "isotope": "49Ti", "quadrupole_coupling_size_MHz": 17.8, "highest_NQR_line_MHz": 3.8}, "Ti3": {"Vzz_1e21_V_per_m2": 2.04, "asymmetry": 0.25, "Vzz_axis": "at 79° to its shortest bond (to O)", "isotope": "49Ti", "quadrupole_coupling_size_MHz": 12.2, "highest_NQR_line_MHz": 2.59}, "Ti4": {"Vzz_1e21_V_per_m2": 1.05, "asymmetry": 0.78, "Vzz_axis": "at 27° to its shortest bond (to O)", "isotope": "49Ti", "quadrupole_coupling_size_MHz": 6.24, "highest_NQR_line_MHz": 1.25}, "Ti5": {"Vzz_1e21_V_per_m2": 2.04, "asymmetry": 0.25, "Vzz_axis": "at 16° to its shortest bond (to O)", "isotope": "49Ti", "quadrupole_coupling_size_MHz": 12.2, "highest_NQR_line_MHz": 2.6}, "Ti6": {"Vzz_1e21_V_per_m2": 1.51, "asymmetry": 0.78, "Vzz_axis": "at 65° to its shortest bond (to O)", "isotope": "49Ti", "quadrupole_coupling_size_MHz": 9.02, "highest_NQR_line_MHz": 1.81}, "O1": {"Vzz_1e21_V_per_m2": 1.65, "asymmetry": 0.86, "isotope": "17O", "quadrupole_coupling_size_MHz": 1.02, "highest_NQR_line_MHz": 0.277}, "O2": {"Vzz_1e21_V_per_m2": -1.44, "asymmetry": 0.33, "isotope": "17O", "quadrupole_coupling_size_MHz": 0.891, "highest_NQR_line_MHz": 0.262}, "O3": {"Vzz_1e21_V_per_m2": -1.48, "asymmetry": 0.12, "isotope": "17O", "quadrupole_coupling_size_MHz": 0.915, "highest_NQR_line_MHz": 0.274}, "O4": {"Vzz_1e21_V_per_m2": -1.11, "asymmetry": 0.03, "isotope": "17O", "quadrupole_coupling_size_MHz": 0.685, "highest_NQR_line_MHz": 0.206}, "O5": {"Vzz_1e21_V_per_m2": -1.53, "asymmetry": 0.52, "isotope": "17O", "quadrupole_coupling_size_MHz": 0.949, "highest_NQR_line_MHz": 0.271}, "O6": {"Vzz_1e21_V_per_m2": -1.9, "asymmetry": 0.45, "isotope": "17O", "quadrupole_coupling_size_MHz": 1.18, "highest_NQR_line_MHz": 0.341}, "O7": {"Vzz_1e21_V_per_m2": -2.55, "asymmetry": 0.2, "isotope": "17O", "quadrupole_coupling_size_MHz": 1.58, "highest_NQR_line_MHz": 0.469}, "O8": {"Vzz_1e21_V_per_m2": -2.11, "asymmetry": 0.64, "isotope": "17O", "quadrupole_coupling_size_MHz": 1.31, "highest_NQR_line_MHz": 0.367}, "O9": {"Vzz_1e21_V_per_m2": 0.58, "asymmetry": 0.66, "isotope": "17O", "quadrupole_coupling_size_MHz": 0.357, "highest_NQR_line_MHz": 0.1}, "O10": {"Vzz_1e21_V_per_m2": 0.94, "asymmetry": 0.5, "isotope": "17O", "quadrupole_coupling_size_MHz": 0.584, "highest_NQR_line_MHz": 0.168}, "O11": {"Vzz_1e21_V_per_m2": 0.43, "asymmetry": 0.22, "isotope": "17O", "quadrupole_coupling_size_MHz": 0.267, "highest_NQR_line_MHz": 0.079}, "O12": {"Vzz_1e21_V_per_m2": 0.41, "asymmetry": 0.42, "isotope": "17O", "quadrupole_coupling_size_MHz": 0.253, "highest_NQR_line_MHz": 0.074}}}, "ground_state": {"method": "r²SCAN+U", "program": "dft", "energy_above_hull_meV_per_atom": 0, "magnetic_order": "ferrimagnetic", "kind_of_order_is_decided_in_this_method": false}, "notes_on_the_results": {"notes": ["Where the asymmetry is near 1, Vzz's sign and axis say little.", "The remaining notes are on the crystal's structure and ground state.", "The magnetic order is undecided, since the lowest states are too close to rank with confidence.", "The electrons with a U may settle in several states, and this is the lowest that a search found in this cell."]}, "run_times": {"this_property": ["r²SCAN+U single point with electric field gradients (63 atoms, 60 k-points, spin-polarised): 2.9 min on 16 vCPUs (AMD EPYC)."]}}